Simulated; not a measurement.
{"formula": "Cd2PuO5", "space_group": "Cmcm", "property": "magnetic ground state among collinear orders", "method": {"name": "r²SCAN+U (U = 1 eV on Pu)", "program": "dft", "known_error": "Our tests don't give its error for the magnetic order of a compound of Np or Pu, and it can choose the wrong order, or give one to a crystal that really has none."}, "notes": ["The moments are spins alone, and a site's is that within a sphere whose radius is about 0.4 of its atom's shortest bond.", "A label such as O1 counts that element's sites, in the structure's order.", "The values with spin–orbit coupling rest on a further run, with no atom moved and the spins started along c. All the others leave it out. A small change in an actinide's spin doesn't show that the coupling matters little.", "The moments on plutonium are the spins alone, without the orbital moment, which opposes the spin and is usually as large or larger. The real moments on plutonium, and their order, may be quite different, or they may vanish."], "caution": "Some of these results are doubtful; see the notes after them.", "values": {"magnetic_order": "antiferromagnetic", "kind_of_order_is_decided_in_this_method": true, "net_moment_μB_per_formula_unit": 0.0, "site_moments_μB": {"Pu": [2.08, -2.08], "O1": [0.04, -0.04], "O2": [0.12, -0.12], "O3": [0.1, -0.1]}, "with_spin_orbit": {"sizes_of_spin_moments_μB": {"Pu": 1.9}}, "without_it_on_the_same_k_points": {"sizes_of_spin_moments_μB": {"Pu": 2.08}}, "list_of_orders": [{"order": "the ground state's order (spins opposed in none of the Pu–Pu pairs at 4.32 Å, all at 5.89 Å and none at 5.98 Å)", "energy_meV_per_magnetic_atom": -1.3}, {"order": "spins opposed in none of the Pu–Pu pairs at 4.32 Å, none at 5.89 Å and all at 5.98 Å", "energy_meV_per_magnetic_atom": -0.7}, {"order": "spins opposed in none of the Pu–Pu pairs at 4.32 Å, all at 5.89 Å and half at 5.98 Å", "energy_meV_per_magnetic_atom": -0.4}, {"order": "spins opposed in none of the Pu–Pu pairs at 4.32 Å, none at 5.89 Å and half at 5.98 Å", "energy_meV_per_magnetic_atom": -0.4}, {"order": "parallel spins", "energy_meV_per_magnetic_atom": 0}, {"order": "spins opposed in all of the Pu–Pu pairs at 4.32 Å, half at 5.89 Å and half at 5.98 Å", "energy_meV_per_magnetic_atom": 12.6}]}, "structure": {"cell": {"a": 4.325, "b": 10.953, "c": 10.678}, "sites": [["Cd", "8f", 0, 0.146, 0.0725], ["Pu", "4c", 0, 0.8231, 0.25], ["O", "4c", 0, 0.288, 0.25], ["O", "8f", 0, 0.0505, 0.6199], ["O", "8f", 0, 0.299, 0.6002]], "relaxed_in": "r²SCAN+U (U = 1 eV on Pu)", "starting_structure": "a calculated one from the Alexandria database"}, "ground_state": {"method": "r²SCAN+U", "program": "dft", "energy_above_hull_meV_per_atom": 131}, "notes_on_the_results": {"notes": ["A run with spin–orbit coupling can settle in several states, so it was started both afresh and from the saved density of a run without the coupling. A further start, from very small moments on Pu, ended 37 meV per Pu atom below the lower of those, which had a gap of 0.92 eV. So that further start gives the values with the coupling. These starts can't rule out a still lower state. Each run that read the density was on the DFT code, and its time includes a repeat of the run that saved it.", "By their coarse meshes of k-points, the list's energies can be several meV off.", "Spins are parallel out to 4.32 Å, and opposed in all of the Pu–Pu pairs at 5.89 Å and in none at 5.98 Å. The spins form alternating (101) layers, 2.0 Å apart. The pairs that O bridges at over 140° are Pu–O–Pu at 4.32 Å (160°), all parallel.", "This is the lowest state found from ten collinear starts. The list's distances and energies, per Pu, are from rougher runs with fewer k-points, on the structure relaxed from parallel spins. With the full k-points, and relaxed only where that promised a gain, this state lies 1.2 meV per Pu below parallel spins. Relaxing this order promised next to no gain, so its structure is the one to which the parallel start relaxed. The list leaves out further states, from +0.4 up.", "The electrons with a U may settle in several states, and this is the lowest that a search found in this cell."]}}